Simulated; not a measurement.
{"material": "Pm-3m NbRh₃(100) on I4/mmm Pt₂Si(100)", "family": "joints between two conductors", "design": {"substrate": "Pt2Si", "film": "NbRh3", "fit": 1}, "method": "One abrupt interface between two stoichiometric slabs in vacuum, at 0 K, with the film strained to the substrate. Indices are on the axes of each space group's standard setting. Each crystal was relaxed beforehand in r²SCAN+rVV10 in VASP. The learned potential PET-MAD ranked its faces and endings, and with D3 chose the arrangement, and but for magnetic metals and some other magnets set the film's thinning and inner displacements and each slab's far face, which DFT holds as they are. r²SCAN+rVV10 in our DFT code (PAW, 480 eV, dipole correction) relaxed up to 6 Å on each side of the interface, and the same atoms of each slab alone, for up to three pairs of endings. The values are those of the pair with the highest work of separation less the cost of its two cuts, which is the potential's less what the bare slabs gain in DFT.", "check_against_measurements": {"summary": "The works were compared with published values for 30 pairs. The 6 pairs of solid elements, whose values rest on estimated surface energies, were 0.27 J/m² off (root mean square), but the 24 of a metal on a carbide, nitride or boride, mostly measured as liquid drops and then raised by 28% (the median by which the solid metals' calculated surface energies exceed their liquids' measured surface tensions), were 1.3 J/m² too high on average, and their differences hardly beat predicting none (1.15 against 1.26 J/m²). The work functions of 41 faces, nearly all of elements, were 0.31 eV off, and 0.11 eV too low on average. Works between other compounds, and the distance, are unchecked. About a fifth of the library was added after this comparison: most of its magnets, ordered alloys and semimetals, every crystal of over 24 atoms, and those with Pr, Nd or a noble gas.", "properties": {"work of separation": {"bar": "missed, with an error in a change of 1.18 J/m², against a bar of 0.45 and 1.44 for predicting no change", "least_change_taken_as_resolved": "1.45 J/m²"}, "contact potential": {"bar": "missed, with an error in a change of 0.41 eV, against a bar of 0.30 and 0.82 for predicting no change", "least_change_taken_as_resolved": "0.45 eV"}}}, "warnings": ["Nothing tests how far the two crystals would react in time, or whether this interface could be grown. Other faces, endings or oxygen contents can give very different values."], "substrate": {"formula": "Pt2Si", "space_group": "I4/mmm", "lattice_lengths_A": [3.938, 3.938, 5.954], "face": "(100)", "cells_in_the_ending": 1, "outer_planes_before_relaxing": "Pt₂Si, Pt₂Si at 2.0 Å", "on_the_relaxed_bare_face": "each element's outermost atom lies at a depth of 0.0 Å for Si and 0.1 Å for Pt", "bare_work_function_eV": 5.32}, "film": {"formula": "NbRh3", "space_group": "Pm-3m", "lattice_lengths_A": [3.86, 3.86, 3.86], "face": "(100)", "cells_in_the_ending": 1, "outer_planes_before_relaxing": "NbRh, Rh₂ at 1.9 Å", "on_the_relaxed_bare_face": "each element's outermost atom lies at a depth of 0.0 Å for Rh and 0.2 Å for Nb", "note": "The lattice lengths are the unstrained crystal's, and the bare levels the strained film's.", "bare_work_function_eV": 4.8}, "fit": "3 cells of NbRh₃(100) on 2 of Pt₂Si(100), with [010] along [010], in 46.9 Å² and 72 atoms; the film is strained by +2.9% and +2.0% in the plane and −2.3% along its normal", "values": {"work_of_separation_J_per_m2": 4.37, "shortest_distance_across_A": 2.35, "contact_potential_eV": -0.52}, "standard_errors": {}, "definitions": {"work_of_separation_J_per_m2": "The energy to part the interface into two relaxed slabs, with the film still strained.", "shortest_distance_across_A": "The shortest distance between an atom of the substrate and one of the film.", "contact_potential_eV": "The film's work function less the substrate's, on the bare faces that join."}, "search": ["the learned potential PET-MAD, with D3's dispersion, relaxed 32 placings of 2 pairs of endings, and has a work of separation of 4.58 J/m² for this one", "Pt₂Si ends, before relaxing and in one cell of its face, in Pt₂Si, Pt₂Si at 2.0 Å", "NbRh₃ ends, before relaxing and in one cell of its face, in NbRh, Rh₂ at 1.9 Å"], "other_endings": ["in the same DFT with NbRh₃ ending in Rh₂, NbRh at 1.9 Å, which ranks 0.53 J/m² behind: contact potential −0.67 eV and work of separation 3.83 J/m², with a bare work function of 4.66 eV for NbRh₃ and Rh–Si nearest across (its joined cell's furthest atom, of Si, moved 0.38 Å)"], "bonding": "shortest distance across 2.35 Å (Rh–Si, the film's atom first); contacts within 1.17 times their covalent radii and 0.7 Å of both atoms' shortest: Rh–Si 4.3 per nm² at 2.35–2.36 Å, Nb–Pt 12.8 per nm² at 2.55–3.12 Å, Rh–Pt 17.1 per nm² at 2.82–3.09 Å, Nb–Si 4.3 per nm² at 3.04–3.05 Å", "structure": {"cell_A": [[3.938, 0.0, 0.0], [0.0, 11.909, 0.0], [0.0, 0.0, 34.56]], "symbols": "Pt Pt Si Pt Pt Si Pt Pt Si Pt Pt Si Pt Pt Si Pt Pt Si Pt Pt Si Pt Pt Si Pt Pt Si Pt Pt Si Pt Pt Si Pt Pt Si Rh Rh Nb Rh Rh Rh Nb Rh Rh Rh Nb Rh Rh Rh Nb Rh Rh Rh Nb Rh Rh Rh Nb Rh Rh Rh Nb Rh Rh Rh Nb Rh Rh Rh Nb Rh", "substrate_atoms": 36, "positions_from_the_learned_potential_A": [[3.94, 1.57, 6.74], [3.94, 4.38, 6.75], [1.97, 2.98, 6.67], [1.97, 4.48, 8.68], [1.97, 1.47, 8.68], [0.0, 0.0, 8.56], [0.0, 1.48, 10.62], [3.94, 4.47, 10.62], [1.97, 2.98, 10.61], [1.97, 4.39, 12.65], [1.97, 1.56, 12.66], [0.0, 0.09, 12.6], [3.94, 1.47, 14.66], [0.0, 4.46, 14.64], [1.97, 2.97, 14.79], [1.97, 4.67, 16.6], [1.97, 1.28, 16.62], [3.94, 11.68, 16.61], [3.94, 7.52, 6.74], [3.94, 10.33, 6.75], [1.97, 8.93, 6.67], [1.97, 10.44, 8.68], [1.97, 7.43, 8.68], [0.0, 5.96, 8.56], [0.0, 7.44, 10.62], [3.94, 10.43, 10.62], [1.97, 8.93, 10.61], [1.97, 10.55, 12.51], [1.97, 7.32, 12.49], [0.0, 5.87, 12.6], [0.0, 7.46, 14.4], [3.94, 10.42, 14.44], [1.97, 8.94, 14.26], [1.97, 10.24, 16.38], [1.97, 7.56, 16.33], [0.0, 6.15, 16.54], [1.97, 5.04, 27.89], [0.0, 7.02, 27.89], [1.97, 7.02, 26.2], [3.94, 5.04, 26.14], [1.97, 5.04, 24.25], [3.93, 7.02, 24.25], [1.97, 7.02, 22.44], [3.93, 5.05, 22.38], [1.97, 5.01, 20.5], [3.93, 7.05, 20.45], [1.97, 6.96, 18.81], [3.94, 5.04, 18.6], [1.97, 1.07, 27.89], [0.0, 3.05, 27.89], [1.97, 3.05, 26.2], [3.94, 1.07, 26.14], [1.97, 1.07, 24.25], [3.93, 3.05, 24.25], [1.97, 3.05, 22.45], [3.94, 1.06, 22.4], [1.97, 1.09, 20.53], [3.93, 3.05, 20.49], [1.97, 3.02, 18.71], [3.94, 1.06, 18.6], [1.97, 9.01, 27.89], [0.0, 10.99, 27.89], [1.97, 10.99, 26.2], [3.94, 9.01, 26.14], [1.97, 9.01, 24.25], [3.93, 10.99, 24.25], [1.97, 10.98, 22.45], [3.94, 9.0, 22.36], [1.97, 9.0, 20.41], [3.93, 10.98, 20.5], [1.97, 11.04, 18.83], [3.93, 9.2, 18.28]], "relaxed_positions_A": [[3.94, 1.57, 6.74], [3.94, 4.38, 6.75], [1.97, 2.98, 6.67], [1.97, 4.48, 8.68], [1.97, 1.47, 8.68], [0.0, 0.0, 8.56], [0.0, 1.48, 10.62], [3.94, 4.47, 10.62], [1.97, 2.98, 10.61], [1.97, 4.4, 12.67], [1.97, 1.56, 12.67], [-0.0, 0.1, 12.61], [3.94, 1.48, 14.66], [-0.0, 4.49, 14.66], [1.97, 2.99, 14.84], [1.97, 4.71, 16.61], [1.97, 1.27, 16.61], [3.94, 11.7, 16.61], [3.94, 7.52, 6.74], [3.94, 10.33, 6.75], [1.97, 8.93, 6.67], [1.97, 10.44, 8.68], [1.97, 7.43, 8.68], [0.0, 5.96, 8.56], [0.0, 7.44, 10.62], [3.94, 10.43, 10.62], [1.97, 8.93, 10.61], [1.97, 10.53, 12.51], [1.97, 7.35, 12.51], [-0.0, 5.87, 12.61], [0.0, 7.45, 14.45], [3.94, 10.43, 14.46], [1.97, 8.94, 14.29], [1.97, 10.26, 16.4], [1.97, 7.62, 16.39], [0.0, 6.19, 16.61], [1.97, 4.99, 27.91], [0.0, 6.97, 27.91], [1.97, 6.97, 26.22], [3.94, 4.99, 26.16], [1.97, 4.99, 24.27], [3.94, 6.97, 24.27], [1.97, 6.97, 22.45], [3.94, 5.0, 22.4], [1.97, 4.95, 20.52], [3.94, 7.0, 20.47], [1.97, 6.89, 18.83], [3.94, 4.97, 18.62], [1.97, 1.02, 27.91], [0.0, 3.0, 27.91], [1.97, 3.0, 26.22], [3.94, 1.02, 26.16], [1.97, 1.02, 24.27], [3.94, 3.0, 24.27], [1.97, 3.0, 22.45], [3.94, 1.01, 22.4], [1.97, 1.05, 20.52], [3.94, 3.0, 20.49], [1.97, 3.0, 18.67], [3.94, 1.03, 18.62], [1.97, 8.96, 27.91], [0.0, 10.94, 27.91], [1.97, 10.94, 26.22], [3.94, 8.96, 26.16], [1.97, 8.96, 24.27], [3.94, 10.94, 24.27], [1.97, 10.94, 22.45], [3.94, 8.96, 22.38], [1.97, 8.96, 20.43], [3.94, 10.91, 20.48], [1.97, 11.02, 18.84], [3.94, 8.97, 18.35]], "largest_force_eV_per_A": 0.063}, "run_times": ["structure search with the learned potential PET-MAD and D3 (72 atoms): 138 s on 16 vCPUs (Intel Xeon).", "r²SCAN+rVV10 relaxation of a slab in our DFT code, 5 runs (36 to 72 atoms): 30 to 278 s each on 16 vCPUs (AMD EPYC, Intel Xeon).", "r²SCAN+rVV10 single point of a slab in our DFT code, 5 runs (36 to 72 atoms): 29 to 183 s each on 16 vCPUs (Intel Xeon)."]}